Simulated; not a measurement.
{"formula": "Na3BN2", "space_group": "P2_1/c", "property": "electric field gradients and quadrupole couplings", "method": {"name": "r²SCAN", "program": "our DFT code", "known_error": "In our tests on 74 crystals, 83 quadrupole couplings of various elements lay typically 10% from the measured ones, and within 25% four times in five, though small ones can be far off."}, "notes": ["The gradients are for atoms at rest. Vzz is the tensor's principal value of largest size. A coupling is the size of eQVzz/h, for the isotope's tabulated quadrupole moment Q (Stone, IAEA, INDC(NDS)-0833, 2021). A site's number counts its element's sites in the structure's order.", "The remaining notes are on the crystal's structure and ground state.", "The gap in r²SCAN is typically 20 to 30% too narrow, by our tests."], "caution": "Some of these results are doubtful; see the notes after them.", "values": {"sites": {"Na1": {"Vzz_1e21_V_per_m2": 0.96, "asymmetry": 0.81, "isotope": "23Na", "quadrupole_coupling_size_MHz": 2.41, "highest_NQR_line_MHz": 1.33}, "Na2": {"Vzz_1e21_V_per_m2": -0.62, "asymmetry": 0.58, "isotope": "23Na", "quadrupole_coupling_size_MHz": 1.56, "highest_NQR_line_MHz": 0.82}, "Na3": {"Vzz_1e21_V_per_m2": 0.41, "asymmetry": 0.51, "isotope": "23Na", "quadrupole_coupling_size_MHz": 1.04, "highest_NQR_line_MHz": 0.542}, "B": {"Vzz_1e21_V_per_m2": -3.47, "asymmetry": 0.01, "Vzz_axis": "towards a neighbouring N", "isotope": "11B", "quadrupole_coupling_size_MHz": 3.4, "highest_NQR_line_MHz": 1.7}, "N1": {"Vzz_1e21_V_per_m2": -0.9, "asymmetry": 0.48, "isotope": "14N", "quadrupole_coupling_size_MHz": 0.447, "highest_NQR_line_MHz": 0.389}, "N2": {"Vzz_1e21_V_per_m2": 0.79, "asymmetry": 0.83, "isotope": "14N", "quadrupole_coupling_size_MHz": 0.388, "highest_NQR_line_MHz": 0.372}}}, "structure": {"cell": {"a": 5.679, "b": 7.887, "c": 7.819, "beta": 111.3}, "sites": [["Na", "4e", 0.24, 0.0206, 0.378], ["Na", "4e", 0.2513, 0.032, 0.9917], ["Na", "4e", 0.258, 0.7084, 0.1865], ["B", "4e", 0.2141, 0.178, 0.6764], ["N", "4e", 0.0097, 0.2204, 0.1296], ["N", "4e", 0.4173, 0.075, 0.7236]], "relaxed_in": "r²SCAN", "starting_structure": "a measured one from the Crystallography Open Database"}, "ground_state": {"method": "r²SCAN", "program": "our DFT code", "energy_above_hull_meV_per_atom": 0, "magnetic_order": "none"}, "notes_on_the_results": {"notes": ["Among the atoms of B, Vzz lies along 2 different directions.", "By Löwdin's projections, B's p orbital along the axis of Vzz holds 0.81 electrons, and the two across it 0.76 each on average. These counts move charge from anions to cations, so they compare only between sites with like neighbours, and to about 0.03 electron. In our tests an imbalance of under 0.2 electron followed the gradient poorly.", "Where the asymmetry is near 1, Vzz's sign and axis say little.", "The remaining notes are on the crystal's structure and ground state.", "Only estimates put some other structures of this formula higher, so one may still be lower. They rest on stored DFT results in ABINIT's r²SCAN and our DFT code's r²SCAN+rVV10, shifted by a fit to the scale of our DFT code's r²SCAN. Only the shift depends on structures that a learned potential relaxed."]}, "run_times": {"this_property": ["Our DFT code, r²SCAN single point with electric field gradients (24 atoms, 120 k-points): 7 s on 16 vCPUs (AMD EPYC).", "Our DFT code, r²SCAN single point (24 atoms, 120 k-points): 11 s on 16 vCPUs (AMD EPYC).", "Together these used 4.8 vCPU-minutes."]}}